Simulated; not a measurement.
{"formula": "HgTe", "space_group": "F-43m", "property": "the optical frequencies, with the atoms that move in each", "method": {"name": "lattice dynamics at Γ, starting from the crystal as relaxed in vdW-DF3-opt2", "program": "VASP 6.6.1", "run_in": "vdW-DF3-opt2", "as_run": ["VASP calculated the vibrations at Γ from displacements in vdW-DF3-opt2, for the relaxed crystal."], "in_general": "The harmonic frequencies at the zone centre of the primitive cell are calculated in the ground state's own method and magnetic order, for a metal or an insulator. They leave out the longitudinal shift, anharmonicity and the rest of the zone, so they can't show that a crystal is stable. Against 15 or more crystals' measurements, r²SCAN's and HSE06's highest frequency was typically 2 or 3% off, more if soft. Our DFT code gives the force constants, or VASP the forces on displaced atoms, from which our own scripts take them. The scripts impose the crystal's symmetry and the acoustic sum rule, and find the modes."}, "notes": ["VASP calculated the vibrations at Γ from displacements in vdW-DF3-opt2, for the relaxed crystal."], "values": {"lowest_optical_vibration_at_Γ_in_cm⁻¹": 104, "highest_vibration_at_Γ_without_the_longitudinal_shift_in_cm⁻¹": 104}, "structure": {"cell": {"a": 6.577}, "sites": [["Hg", "4a", 0, 0, 0], ["Te", "4c", 0.25, 0.25, 0.25]], "relaxed_in": "vdW-DF3-opt2", "starting_structure": "a measured one from the Crystallography Open Database"}, "notes_on_the_results": {"notes": ["Optical vibrations at Γ in cm⁻¹: 104 (×3). Its kinetic energy is 61% Te and 39% Hg.", "Each element's frequency in cm⁻¹, if one of its atoms moved in every primitive cell, all in step, with the other atoms held, as a root mean square over sites and directions: Hg 65 and Te 81. The root mean square of all the frequencies at Γ, with the three acoustic ones as zero, is 73 cm⁻¹."]}, "run_times": {"this_calculation": ["VASP, vdW-DF3-opt2 forces in one displaced cell for Γ phonons, 2 runs (2 atoms, 14×14×14 k-mesh): 96 s to 1.8 min each on 16 vCPUs."]}}